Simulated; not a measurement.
{"formula": "PtIrTe3", "space_group": "R-3m", "property": "electric field gradients and quadrupole couplings", "method": {"name": "r²SCAN+rVV10", "program": "dft", "known_error": "These runs use's own PAW data, which differ from the ground state's."}, "notes": ["The gradients are for atoms at rest. Vzz is the tensor's principal value of largest size. A coupling is the size of eQVzz/h, for the isotope's tabulated quadrupole moment Q (Stone, IAEA, INDC(NDS)-0833, 2021). A site's number counts its element's sites in the structure's order.", "Spin–orbit coupling is left out, which can move the gradients at and beside Pt, Ir and Te. In our tests it moved some heavy elements' by next to nothing, and Bi's in Bi₂Se₃ by over half.", "We haven't compared a gradient at Pt with measurement, so the known error doesn't cover it."], "values": {"sites": {"Pt": {"Vzz_1e21_V_per_m2": 3.88, "asymmetry": 0.0}, "Ir": {"Vzz_1e21_V_per_m2": 7.22, "asymmetry": 0.0, "Vzz_axis": "along c", "isotope": "191Ir", "quadrupole_coupling_size_MHz": 142, "highest_NQR_line_MHz": 71.2}, "Te1": {"Vzz_1e21_V_per_m2": null}, "Te2": {"Vzz_1e21_V_per_m2": null}, "Te3": {"Vzz_1e21_V_per_m2": -9.59, "asymmetry": 0.0}}}, "structure": {"cell": {"a": 3.957, "c": 52.518}, "sites": [["Pt", "6c", 0, 0, 0.1527], ["Ir", "6c", 0, 0, 0.0514], ["Te", "6c", 0, 0, 0.2564], ["Te", "6c", 0, 0, 0.3586], ["Te", "6c", 0, 0, 0.4623]], "relaxed_in": "r²SCAN+rVV10", "starting_structure": "a calculated one, made by putting other elements into a structure from the Materials Project or the Crystallography Open Database and relaxing it with the learned potential PET-OMat"}, "ground_state": {"method": "r²SCAN+rVV10", "program": "dft", "energy_above_hull_meV_per_atom": 50, "magnetic_order": "none"}, "notes_on_the_results": {"notes": ["In 10²¹ V/m², Vzz comes out as +0.48 (asymmetry 0.00) at Te1 and −0.12 (asymmetry 0.00) at Te2. That isn't given as a value, since it changes much with the k-points.", "By Löwdin's projections in the DFT code, Ir's d orbitals hold 8.14 electrons, and dxy + dx²−y² − (dxz + dyz)/2 − dz² is +0.01, with z along the axis of Vzz. These counts move charge from anions to cations, so they compare only between sites with like neighbours, and to about 0.03 electron. A positive imbalance makes Vzz more positive, but uneven p orbitals, which aren't counted, often outweigh it.", "The gradient at Pt is what is left of large parts that cancel.", "The gradient at Ir is less sure than the known error says.", "At Pt and Te3, a coarser mesh of k-points may change the gradient by up to a quarter, or by 0.04 × 10²¹ V/m² where it is small."]}, "run_times": {"this_property": ["r²SCAN+rVV10 single point with electric field gradients (10 atoms, 1,936 k-points): 90 s on 4 vCPUs (Intel Xeon).", "r²SCAN+rVV10 single point with electric field gradients on a coarser k-mesh as a check (10 atoms, 1,024 k-points): 2.2 min on 4 vCPUs (Intel Xeon).", "r²SCAN+rVV10 single point (10 atoms, 400 k-points): 11 s on 16 vCPUs (AMD EPYC).", "Together these used 18 vCPU-minutes."]}}